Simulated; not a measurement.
{"molecule": "butyrolactone", "what": "The cross section and rate for the ionisation of γ-butyrolactone by electrons, with its polarisability, in the gas", "formula": "C4H6O2", "smiles": "O=C1CCCO1", "about": "Each species is calculated as one molecule in vacuum, in its lowest form found. Molecules are chosen to fill series, and some have never been made.", "series": ["The ions of esters, in the gas"], "method": {"structure": "The lowest form found of the neutral, a singlet, from starts that the learned potential OrbMol-v2 proposed. It was relaxed in ωB97X-D3(BJ), in PySCF.", "cross_section": "The binary-encounter-Bethe (BEB) model of Kim and Rudd (Phys. Rev. A 50, 3954), a formula with no fitted constant, on the binding and kinetic energies of Hartree–Fock orbitals from PySCF 2.15.1. Those are in def2-TZVP. The level with the largest share (98%) of the orbital that ωB97X-D3(BJ)'s ion lacks is moved to ωB97M-V's vertical ionisation energy, as is any that lies above that, and the others keep Hartree–Fock's energies, which are often too deep. The rates depend strongly on those levels, so they're rougher than the peak. It's the total over all the ions that a collision gives, but leaves out excitation followed by autoionisation. Orbitals of like energies are listed together.", "on_G₀W₀'s_levels": "The same sum, on ωB97X-D3(BJ)'s orbitals in that basis, with their binding energies from PySCF's G₀W₀ (density-fitted, by analytic continuation), and with no level moved. Each estimates a band of the photoelectron spectrum, without spin–orbit coupling, though beyond about 20 eV a real band often breaks up into satellites. Levels that DFT puts deeper than 40 eV only keep DFT's energies, and are marked so. A level's make-up is Löwdin's, in the free atoms' orbitals.", "dipole_and_polarisability": "ωB97M-V without its VV10 term, in PySCF, with all electrons in x2c-TZVPPall and diffuse functions. The polarisability is the electronic part alone, from the dipole in small static fields."}, "checks_against_measurements": ["On 13 measured peak cross sections of main-group molecules (etchants, CO2 and halides of Si, Ga, Ge and Sn), BEB on Hartree–Fock's levels is off by a mean of 1.54 Å² (20.6%), and it misses the limits that were set beforehand (20% in values, 50% in their differences, and 85% of those with the right sign). Its mean signed error is -9.8%, and its largest is 3.71 Å². Its differences between related molecules are 38% off, and 10 of the 11 that are clearly not zero have the right sign. On those 13, BEB on G₀W₀'s levels is off by 22.7%, and misses the limits too. On 7 more (alcohols, oxides of nitrogen and C2H2), which are too few to judge, the two are off by 12.5% and 20.6%, or 16.1% and 19.5% with a rough value for SiMe4.", "The rates, and the cross sections away from the peak, aren't checked.", "On 240 measured photoelectron bands up to 20 eV, of 50 small closed-shell molecules with no metal (matched in order), G₀W₀ is off by a mean of 0.24 eV (1.6%) and at most 1.0 eV, which passes the limit of 3% that was set beforehand. On 58 measured first bands of closed shells, many with heavy atoms, G₀W₀ is off by a mean of 0.15 eV (1.3%) and at most 0.5 eV, which passes the limit of 3% that was set beforehand. Radicals' aren't checked.", "On 16 measured polarisabilities (of hydrides, halides, three metallocenes and OsO4), ωB97M-V is off by a mean of 0.31 Å³ (3.6%), which passes the limit of 6% that was set beforehand, as do its trends. Its mean signed error is -2.2%, and its largest is 0.93 Å³. Its differences between related molecules are 11% off, and 23 of the 23 that are clearly not zero have the right sign."], "vertical_ionisation_energy_eV": {"ωB97M-V": 10.26, "PBE0-D3(BJ)": 10.1, "r²SCAN-D4": 9.96, "B2GP-PLYP-D3(BJ)": 10.36, "CCSD(T)": 10.39}, "Hartree–Fock_orbitals_[binding_eV,kinetic_eV,electrons]": [[11.9, 61.1, 2, "moved to the ionisation energy"], [12.4, 57.9, 2], [13.6, 35.8, 2], [14.1, 41.9, 2], [14.7, 48.8, 2], [15.8, 44.1, 2], [16.2, 41.3, 2], [16.6, 32.4, 2], [17.7, 53.3, 2], [18.9, 46.0, 2], [19.4, 32.4, 2], [21.1, 51.3, 2], [23.3, 38.9, 2], [27.0, 43.7, 2], [29.8, 40.0, 2], [37.2, 74.4, 2], [39.7, 66.7, 2], [307.4, 436.0, 8], [559.7, 794.4, 4]], "BEB_cross_section_Å²": {"12 eV": 0.144, "15 eV": 0.669, "20 eV": 2.5, "30 eV": 6.04, "50 eV": 9.56, "70 eV": 10.7, "100 eV": 10.9, "200 eV": 9.12, "500 eV": 5.58, "1000 eV": 3.44}, "its_peak": {"eV": 89, "Å²": 10.9}, "BEB_rate_coefficient_for_Maxwellian_electrons_m³_per_s": {"kT = 2 eV": {"value": 1.1e-16, "with_the_methods'_highest_and_lowest_ionisation_energies": [1.1e-16, 1.2e-16]}, "kT = 3 eV": {"value": 1.1e-15, "with_the_methods'_highest_and_lowest_ionisation_energies": [1.1e-15, 1.2e-15]}, "kT = 5 eV": {"value": 9.2e-15, "with_the_methods'_highest_and_lowest_ionisation_energies": [9.1e-15, 9.5e-15]}, "kT = 10 eV": {"value": 5.9e-14, "with_the_methods'_highest_and_lowest_ionisation_energies": [5.8e-14, 6e-14]}}, "on_G₀W₀'s_levels": {"G₀W₀_levels_[binding_eV,kinetic_eV,electrons,make-up]": [[10.5, 63.8, 2, "79% O 2p"], [11.3, 61.1, 2, "81% O 2p"], [12.9, 37.2, 2, "45% C 2p, 35% H 1s"], [13.0, 54.2, 2, "45% O 2p, 40% C 2p"], [13.5, 41.7, 2, "64% C 2p"], [14.5, 47.8, 2, "48% C 2p, 33% O 2p"], [15.0, 44.9, 2, "41% O 2p, 41% C 2p"], [15.5, 30.2, 2, "60% C 2p, 29% H 1s"], [15.9, 53.9, 2, "46% O 2p, 29% C 2p"], [17.3, 41.5, 2, "41% C 2p, 27% O 2p"], [17.9, 31.0, 2, "59% C 2p"], [19.0, 50.1, 2, "36% C 2p, 24% O 2p"], [21.0, 40.1, 2, "32% C 2p, 28% C 2s"], [23.9, 45.3, 2, "46% C 2s"], [25.9, 41.5, 2, "53% C 2s, 20% C 2p"], [31.7, 75.0, 2, "57% O 2s, 26% C 2p"], [33.9, 66.6, 2, "54% O 2s, 25% C 2s"], [281.2, 435.5, 8, "99% C 1s", "DFT's"], [523.2, 793.8, 4, "100% O 1s", "DFT's"]], "BEB_cross_section_Å²": {"12 eV": 0.154, "15 eV": 0.922, "20 eV": 3.26, "30 eV": 7.27, "50 eV": 11.1, "70 eV": 12.2, "100 eV": 12.2, "200 eV": 10.1, "500 eV": 6.16, "1000 eV": 3.79}, "its_peak": {"eV": 85, "Å²": 12.3}, "BEB_rate_coefficient_for_Maxwellian_electrons_m³_per_s": {"kT = 2 eV": 1.4e-16, "kT = 3 eV": 1.4e-15, "kT = 5 eV": 1.2e-14, "kT = 10 eV": 7.1e-14}, "agreement": "Its first level, at 10.55 eV, is 3% above ωB97M-V's vertical ionisation energy. Its peak is 13% above that on Hartree–Fock's levels, and its rate at kT = 3 eV is 29% above theirs."}, "in_ωB97M-V": {"dipole_moment_D": 4.74, "mean_polarisability_Å³": 7.82}, "atoms_in_ωB97X-D3(BJ)_Å": "O 0.000 0.000 0.000; C -1.141 -0.345 0.077; C -1.729 -1.726 -0.163; C -3.108 -1.641 0.483; C -3.415 -0.147 0.361; O -2.140 0.514 0.406; H -1.790 -1.873 -1.246; H -1.069 -2.490 0.243; H -3.052 -1.927 1.536; H -3.863 -2.259 -0.002; H -4.021 0.248 1.176; H -3.895 0.094 -0.592", "run_times": ["ωB97X-D3(BJ) relaxations of a neutral species, with its vibrations, and its single points in four functionals and with spin–orbit coupling, and its ions at that structure, its Hartree–Fock orbitals and its dipole in small fields, in PySCF (12 atoms): 636 s on 4 vCPUs (AMD EPYC).", "ωB97X-D3(BJ) single points of a neutral and its cation, with the neutral's Hartree–Fock orbitals and G0W0 levels, in PySCF (12 atoms): 46 s on 4 vCPUs (AMD EPYC)."]}